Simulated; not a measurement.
{"series": "Br on O in ZnO", "what_changes": "the dopant's concentration, and with it the shape of its ordered array", "about": "These values are gathered from the members' own records, and the series may have further members that aren't given here. A pair of members is compared in the methods that have both. The methods disagree on it if two put it in opposite orders, each by more than any stated margin, and it's otherwise too close to tell if one is within that margin. Signs are counted likewise. A percentage is null where the mean size is within the margin. Agreement between methods doesn't show that they're right.", "quantities": [{"quantity": "free electrons for each dopant, with holes negative", "methods_and_checks": ["Plane-wave PAW calculations in VASP 6.6.1 (our patched build) of ordered supercells with the undoped lattice, on r²SCAN's structures (with rVV10 in a layered host), with no spin–orbit coupling. Our own script unfolds their bands onto the host's."], "members": [{"member": "1.39% of the O sites (5.9×10²⁰ cm⁻³)", "r²SCAN": 1.0, "TASK": 1.0, "LAK": 1.0}, {"member": "2.78% of the O sites (1.2×10²¹ cm⁻³)", "HSE06": 1.0, "r²SCAN": 1.0, "TASK": 1.0, "LAK": 1.0}, {"member": "6.25% of the O sites (2.6×10²¹ cm⁻³)", "note": "In HSE06, r²SCAN, TASK and LAK its effect on the Fermi level is uncertain.", "HSE06": 1.0, "r²SCAN": 1.0, "TASK": 1.0, "LAK": 1.0}], "agreement": {"margin": 0.15, "all methods": {"on_each_member's_sign": {"agree": 3, "disagree": 0}, "on_each_pair's_order": {"agree": 0, "disagree": 0, "too_close_to_tell": 3}}, "TASK against r²SCAN": {"on_each_member's_sign": {"agree": 3, "disagree": 0}, "on_each_pair's_order": {"agree": 0, "disagree": 0, "too_close_to_tell": 3}, "mean_difference": 0.0, "mean_absolute_difference_as_percent_of_the_mean_size": 0.0, "mean_absolute_difference_in_changes_between_members_as_percent_of_their_mean_size": null}, "LAK against r²SCAN": {"on_each_member's_sign": {"agree": 3, "disagree": 0}, "on_each_pair's_order": {"agree": 0, "disagree": 0, "too_close_to_tell": 3}, "mean_difference": 0.0, "mean_absolute_difference_as_percent_of_the_mean_size": 0.0, "mean_absolute_difference_in_changes_between_members_as_percent_of_their_mean_size": null}, "HSE06 against r²SCAN": {"on_each_member's_sign": {"agree": 2, "disagree": 0}, "on_each_pair's_order": {"agree": 0, "disagree": 0, "too_close_to_tell": 1}, "mean_difference": 0.0, "mean_absolute_difference_as_percent_of_the_mean_size": 0.0, "mean_absolute_difference_in_changes_between_members_as_percent_of_their_mean_size": null}}}, {"quantity": "the change in the gap between the host's band edges, at the undoped lattice, in eV", "methods_and_checks": ["Plane-wave PAW calculations in VASP 6.6.1 (our patched build) of ordered supercells with the undoped lattice, on r²SCAN's structures (with rVV10 in a layered host), with no spin–orbit coupling. Our own script unfolds their bands onto the host's. None of these functionals has the carriers' dynamical screening, which narrows a real doped crystal's gap, and only the hybrid has part of their exchange. The gap's narrowing by carriers missed our check: for Si in β-Ga₂O₃ and Zn in GaAs, HSE06 gave only about 12% of that inferred from measurements, and the meta-GGAs about 5%. For 11 isovalent dopants in tetrahedral hosts and In₂O₃, HSE06's change of gap, with the lattice free, always had the measured sign, and a median error of 0.02 eV, or 18% (15 to 34% in the meta-GGAs). It missed our check on the differences between one host's dopants. The array's shape matters. For 147 dopants in two shapes of cell, scaled to one concentration, r²SCAN's change of gap differed by a median of 0.012 eV (28% of it), and for one in ten by over 0.04 eV, or more than its own size. The edges are the host's own, at Γ and at Γ, and each is the mean of any states that the dopant splits, at one k-point of the cell. Its own states, a split-off one or another valley may lie further into the gap."], "members": [{"member": "1.39% of the O sites (5.9×10²⁰ cm⁻³)", "r²SCAN": 0.008, "TASK": -0.019, "LAK": 0.019}, {"member": "2.78% of the O sites (1.2×10²¹ cm⁻³)", "HSE06": -0.105, "r²SCAN": 0.01, "TASK": -0.047, "LAK": 0.026}, {"member": "6.25% of the O sites (2.6×10²¹ cm⁻³)", "note": "In HSE06, r²SCAN, TASK and LAK its effect on the Fermi level is uncertain.", "HSE06": -0.253, "r²SCAN": -0.035, "TASK": -0.158, "LAK": -0.013}], "agreement": {"margin": 0.01, "all methods": {"on_each_member's_sign": {"agree": 1, "disagree": 2}, "on_each_pair's_order": {"agree": 2, "disagree": 0, "too_close_to_tell": 1}}, "TASK against r²SCAN": {"on_each_member's_sign": {"agree": 1, "disagree": 0, "too_close_to_tell": 2}, "on_each_pair's_order": {"agree": 2, "disagree": 0, "too_close_to_tell": 1}, "mean_difference": -0.069, "mean_absolute_difference_as_percent_of_the_mean_size": 390.6, "mean_absolute_difference_in_changes_between_members_as_percent_of_their_mean_size": 213.3}, "LAK against r²SCAN": {"on_each_member's_sign": {"agree": 1, "disagree": 0, "too_close_to_tell": 2}, "on_each_pair's_order": {"agree": 2, "disagree": 0, "too_close_to_tell": 1}, "mean_difference": 0.0163, "mean_absolute_difference_as_percent_of_the_mean_size": 92.5, "mean_absolute_difference_in_changes_between_members_as_percent_of_their_mean_size": 24.4}, "HSE06 against r²SCAN": {"on_each_member's_sign": {"agree": 1, "disagree": 0, "too_close_to_tell": 1}, "on_each_pair's_order": {"agree": 1, "disagree": 0}, "mean_difference": -0.166, "mean_absolute_difference_as_percent_of_the_mean_size": 740.0, "mean_absolute_difference_in_changes_between_members_as_percent_of_their_mean_size": 228.9}}}, {"quantity": "the change in the gap once the lattice is free, in eV", "methods_and_checks": ["Plane-wave PAW calculations in VASP 6.6.1 (our patched build) of ordered supercells with the undoped lattice, on r²SCAN's structures (with rVV10 in a layered host), with no spin–orbit coupling. Our own script unfolds their bands onto the host's. None of these functionals has the carriers' dynamical screening, which narrows a real doped crystal's gap, and only the hybrid has part of their exchange. The gap's narrowing by carriers missed our check: for Si in β-Ga₂O₃ and Zn in GaAs, HSE06 gave only about 12% of that inferred from measurements, and the meta-GGAs about 5%. For 11 isovalent dopants in tetrahedral hosts and In₂O₃, HSE06's change of gap, with the lattice free, always had the measured sign, and a median error of 0.02 eV, or 18% (15 to 34% in the meta-GGAs). It missed our check on the differences between one host's dopants. The array's shape matters. For 147 dopants in two shapes of cell, scaled to one concentration, r²SCAN's change of gap differed by a median of 0.012 eV (28% of it), and for one in ten by over 0.04 eV, or more than its own size. The edges are the host's own, at Γ and at Γ, and each is the mean of any states that the dopant splits, at one k-point of the cell. Its own states, a split-off one or another valley may lie further into the gap. To that is added the undoped host's change of gap, in r²SCAN, under the strain that would free the doped cell."], "members": [{"member": "1.39% of the O sites (5.9×10²⁰ cm⁻³)", "r²SCAN": -0.01, "TASK": -0.037, "LAK": 0.001}, {"member": "2.78% of the O sites (1.2×10²¹ cm⁻³)", "HSE06": -0.141, "r²SCAN": -0.026, "TASK": -0.083, "LAK": -0.01}, {"member": "6.25% of the O sites (2.6×10²¹ cm⁻³)", "note": "In HSE06, r²SCAN, TASK and LAK its effect on the Fermi level is uncertain.", "HSE06": -0.337, "r²SCAN": -0.119, "TASK": -0.242, "LAK": -0.097}], "agreement": {"margin": 0.01, "all methods": {"on_each_member's_sign": {"agree": 1, "disagree": 0, "too_close_to_tell": 2}, "on_each_pair's_order": {"agree": 3, "disagree": 0}}, "TASK against r²SCAN": {"on_each_member's_sign": {"agree": 2, "disagree": 0, "too_close_to_tell": 1}, "on_each_pair's_order": {"agree": 3, "disagree": 0}, "mean_difference": -0.069, "mean_absolute_difference_as_percent_of_the_mean_size": 133.5, "mean_absolute_difference_in_changes_between_members_as_percent_of_their_mean_size": 88.1}, "LAK against r²SCAN": {"on_each_member's_sign": {"agree": 1, "disagree": 0, "too_close_to_tell": 2}, "on_each_pair's_order": {"agree": 3, "disagree": 0}, "mean_difference": 0.0163, "mean_absolute_difference_as_percent_of_the_mean_size": 31.6, "mean_absolute_difference_in_changes_between_members_as_percent_of_their_mean_size": 10.1}, "HSE06 against r²SCAN": {"on_each_member's_sign": {"agree": 2, "disagree": 0}, "on_each_pair's_order": {"agree": 1, "disagree": 0}, "mean_difference": -0.167, "mean_absolute_difference_as_percent_of_the_mean_size": 229.7, "mean_absolute_difference_in_changes_between_members_as_percent_of_their_mean_size": 110.8}}}, {"quantity": "the Fermi level's depth into the conduction band, in eV", "methods_and_checks": ["Plane-wave PAW calculations in VASP 6.6.1 (our patched build) of ordered supercells with the undoped lattice, on r²SCAN's structures (with rVV10 in a layered host), with no spin–orbit coupling. Our own script unfolds their bands onto the host's. The rise of the absorption edge, or of the Fermi level over the valence edge, missed our check: for 10 donors in oxides and GaN, HSE06's was always above the measured one, by a median of 0.24 eV, or 82%, and the meta-GGAs' by 0.23 to 0.29 eV. It had the right order in 39 of the 41 pairs of one lab's samples that differ by over 0.05 eV. Between two shapes of cell, for 120 donors and acceptors in r²SCAN, the dopant's effect on the Fermi level differed by a median of 0.006 eV (2% of its depth), and for one in ten by over 0.04 eV (9%). Its effect on the mass differed by under 4% of the mass for nine in ten."], "members": [{"member": "1.39% of the O sites (5.9×10²⁰ cm⁻³)", "r²SCAN": 0.867, "TASK": 0.789, "LAK": 0.83}, {"member": "2.78% of the O sites (1.2×10²¹ cm⁻³)", "HSE06": 1.204, "r²SCAN": 1.21, "TASK": 1.136, "LAK": 1.171}, {"member": "6.25% of the O sites (2.6×10²¹ cm⁻³)", "note": "In HSE06, r²SCAN, TASK and LAK its effect on the Fermi level is uncertain.", "HSE06": 1.765, "r²SCAN": 1.705, "TASK": 1.625, "LAK": 1.661}], "agreement": {"margin": 0.03, "all methods": {"on_each_member's_sign": {"agree": 3, "disagree": 0}, "on_each_pair's_order": {"agree": 3, "disagree": 0}}, "TASK against r²SCAN": {"on_each_member's_sign": {"agree": 3, "disagree": 0}, "on_each_pair's_order": {"agree": 3, "disagree": 0}, "mean_difference": -0.0773, "mean_absolute_difference_as_percent_of_the_mean_size": 6.1, "mean_absolute_difference_in_changes_between_members_as_percent_of_their_mean_size": 0.7}, "LAK against r²SCAN": {"on_each_member's_sign": {"agree": 3, "disagree": 0}, "on_each_pair's_order": {"agree": 3, "disagree": 0}, "mean_difference": -0.04, "mean_absolute_difference_as_percent_of_the_mean_size": 3.2, "mean_absolute_difference_in_changes_between_members_as_percent_of_their_mean_size": 0.8}, "HSE06 against r²SCAN": {"on_each_member's_sign": {"agree": 2, "disagree": 0}, "on_each_pair's_order": {"agree": 1, "disagree": 0}, "mean_difference": 0.027, "mean_absolute_difference_as_percent_of_the_mean_size": 2.3, "mean_absolute_difference_in_changes_between_members_as_percent_of_their_mean_size": 13.3}}}, {"quantity": "the electrons' optical mass, in free electron masses", "methods_and_checks": ["Plane-wave PAW calculations in VASP 6.6.1 (our patched build) of ordered supercells with the undoped lattice, on r²SCAN's structures (with rVV10 in a layered host), with no spin–orbit coupling. Our own script unfolds their bands onto the host's. The masses missed our check against measured plasma energies: for 10 pairs of host and dopant, HSE06's median error was 32%, and the meta-GGAs' 19 to 34%. In HSE06, Mo in In₂O₃ got no mass, and counts as a miss. P in Ge was within 1%, Sn in In₂O₃ about 10% too light, C in GaAs 45% too heavy, and Nb in SrTiO₃ 65% too light. Two labs' masses for Al in ZnO themselves differ by a factor of 1.8. Between two shapes of cell, for 120 donors and acceptors in r²SCAN, the dopant's effect on the Fermi level differed by a median of 0.006 eV (2% of its depth), and for one in ten by over 0.04 eV (9%). Its effect on the mass differed by under 4% of the mass for nine in ten."], "members": [{"member": "1.39% of the O sites (5.9×10²⁰ cm⁻³)", "r²SCAN": 0.395, "TASK": 0.397, "LAK": 0.398}, {"member": "2.78% of the O sites (1.2×10²¹ cm⁻³)", "HSE06": 0.436, "r²SCAN": 0.468, "TASK": 0.458, "LAK": 0.468}, {"member": "6.25% of the O sites (2.6×10²¹ cm⁻³)", "note": "In HSE06, r²SCAN, TASK and LAK its effect on the Fermi level is uncertain.", "HSE06": 0.536, "r²SCAN": 0.591, "TASK": 0.569, "LAK": 0.586}], "agreement": {"margin": 0.04, "all methods": {"on_each_member's_sign": {"agree": 3, "disagree": 0}, "on_each_pair's_order": {"agree": 3, "disagree": 0}}, "TASK against r²SCAN": {"on_each_member's_sign": {"agree": 3, "disagree": 0}, "on_each_pair's_order": {"agree": 3, "disagree": 0}, "mean_difference": -0.01, "mean_absolute_difference_as_percent_of_the_mean_size": 2.3, "mean_absolute_difference_in_changes_between_members_as_percent_of_their_mean_size": 12.2}, "LAK against r²SCAN": {"on_each_member's_sign": {"agree": 3, "disagree": 0}, "on_each_pair's_order": {"agree": 3, "disagree": 0}, "mean_difference": -0.000667, "mean_absolute_difference_as_percent_of_the_mean_size": 0.6, "mean_absolute_difference_in_changes_between_members_as_percent_of_their_mean_size": 4.1}, "HSE06 against r²SCAN": {"on_each_member's_sign": {"agree": 2, "disagree": 0}, "on_each_pair's_order": {"agree": 1, "disagree": 0}, "mean_difference": -0.0435, "mean_absolute_difference_as_percent_of_the_mean_size": 8.2, "mean_absolute_difference_in_changes_between_members_as_percent_of_their_mean_size": 18.7}}}, {"quantity": "the electrons' optical mass over that of the undoped host's rigid bands with as many, less one, in %", "methods_and_checks": ["Plane-wave PAW calculations in VASP 6.6.1 (our patched build) of ordered supercells with the undoped lattice, on r²SCAN's structures (with rVV10 in a layered host), with no spin–orbit coupling. Our own script unfolds their bands onto the host's. Between two shapes of cell, for 120 donors and acceptors in r²SCAN, the dopant's effect on the Fermi level differed by a median of 0.006 eV (2% of its depth), and for one in ten by over 0.04 eV (9%). Its effect on the mass differed by under 4% of the mass for nine in ten."], "members": [{"member": "1.39% of the O sites (5.9×10²⁰ cm⁻³)", "r²SCAN": 0.0, "TASK": 0.0, "LAK": 0.0}, {"member": "2.78% of the O sites (1.2×10²¹ cm⁻³)", "HSE06": -2.0, "r²SCAN": 0.0, "TASK": 0.0, "LAK": 0.0}, {"member": "6.25% of the O sites (2.6×10²¹ cm⁻³)", "note": "In HSE06, r²SCAN, TASK and LAK its effect on the Fermi level is uncertain.", "HSE06": -3.0, "r²SCAN": 1.0, "TASK": 2.0, "LAK": 1.0}], "agreement": {"margin": 8.0, "all methods": {"on_each_member's_sign": {"agree": 0, "disagree": 0, "too_close_to_tell": 3}, "on_each_pair's_order": {"agree": 0, "disagree": 0, "too_close_to_tell": 3}}, "TASK against r²SCAN": {"on_each_member's_sign": {"agree": 0, "disagree": 0, "too_close_to_tell": 3}, "on_each_pair's_order": {"agree": 0, "disagree": 0, "too_close_to_tell": 3}, "mean_difference": 0.333, "mean_absolute_difference_as_percent_of_the_mean_size": null, "mean_absolute_difference_in_changes_between_members_as_percent_of_their_mean_size": null}, "LAK against r²SCAN": {"on_each_member's_sign": {"agree": 0, "disagree": 0, "too_close_to_tell": 3}, "on_each_pair's_order": {"agree": 0, "disagree": 0, "too_close_to_tell": 3}, "mean_difference": 0.0, "mean_absolute_difference_as_percent_of_the_mean_size": null, "mean_absolute_difference_in_changes_between_members_as_percent_of_their_mean_size": null}, "HSE06 against r²SCAN": {"on_each_member's_sign": {"agree": 0, "disagree": 0, "too_close_to_tell": 2}, "on_each_pair's_order": {"agree": 0, "disagree": 0, "too_close_to_tell": 1}, "mean_difference": -3.0, "mean_absolute_difference_as_percent_of_the_mean_size": null, "mean_absolute_difference_in_changes_between_members_as_percent_of_their_mean_size": null}}}, {"quantity": "the rise of the vertical absorption edge with electrons, at the undoped lattice, in eV", "methods_and_checks": ["Plane-wave PAW calculations in VASP 6.6.1 (our patched build) of ordered supercells with the undoped lattice, on r²SCAN's structures (with rVV10 in a layered host), with no spin–orbit coupling. Our own script unfolds their bands onto the host's. None of these functionals has the carriers' dynamical screening, which narrows a real doped crystal's gap, and only the hybrid has part of their exchange. The rise of the absorption edge, or of the Fermi level over the valence edge, missed our check: for 10 donors in oxides and GaN, HSE06's was always above the measured one, by a median of 0.24 eV, or 82%, and the meta-GGAs' by 0.23 to 0.29 eV. It had the right order in 39 of the 41 pairs of one lab's samples that differ by over 0.05 eV."], "members": [{"member": "1.39% of the O sites (5.9×10²⁰ cm⁻³)", "r²SCAN": 0.961, "TASK": 0.859, "LAK": 0.935}, {"member": "2.78% of the O sites (1.2×10²¹ cm⁻³)", "HSE06": 1.24, "r²SCAN": 1.354, "TASK": 1.227, "LAK": 1.331}, {"member": "6.25% of the O sites (2.6×10²¹ cm⁻³)", "note": "In HSE06, r²SCAN, TASK and LAK its effect on the Fermi level is uncertain.", "HSE06": 1.747, "r²SCAN": 1.895, "TASK": 1.698, "LAK": 1.873}], "agreement": {"margin": 0.03, "all methods": {"on_each_member's_sign": {"agree": 3, "disagree": 0}, "on_each_pair's_order": {"agree": 3, "disagree": 0}}, "TASK against r²SCAN": {"on_each_member's_sign": {"agree": 3, "disagree": 0}, "on_each_pair's_order": {"agree": 3, "disagree": 0}, "mean_difference": -0.142, "mean_absolute_difference_as_percent_of_the_mean_size": 10.1, "mean_absolute_difference_in_changes_between_members_as_percent_of_their_mean_size": 10.2}, "LAK against r²SCAN": {"on_each_member's_sign": {"agree": 3, "disagree": 0}, "on_each_pair's_order": {"agree": 3, "disagree": 0}, "mean_difference": -0.0237, "mean_absolute_difference_as_percent_of_the_mean_size": 1.7, "mean_absolute_difference_in_changes_between_members_as_percent_of_their_mean_size": 0.4}, "HSE06 against r²SCAN": {"on_each_member's_sign": {"agree": 2, "disagree": 0}, "on_each_pair's_order": {"agree": 1, "disagree": 0}, "mean_difference": -0.131, "mean_absolute_difference_as_percent_of_the_mean_size": 8.1, "mean_absolute_difference_in_changes_between_members_as_percent_of_their_mean_size": 6.3}}}, {"quantity": "the lattice's mean linear strain over the dopants' density, in Å³", "methods_and_checks": ["r²SCAN in VASP 6.6.1 (our patched build): the stress of an ordered supercell, relaxed at the undoped lattice, over the host's stiffness. Against measured lattices, for 17 dopants in Si, Ge, diamond, GaAs, GaSb and two oxides, the median error in the strain over the dopants' density was 0.25 Å³, or 9%, with every sign right, which passed our check. In those oxides, Nb's in SrTiO₃ was 1% too large, and Sn's in In₂O₃ 37% too small. It has no layered host."], "members": [{"member": "1.39% of the O sites (5.9×10²⁰ cm⁻³)", "r²SCAN": 6.29}, {"member": "2.78% of the O sites (1.2×10²¹ cm⁻³)", "r²SCAN": 6.39}, {"member": "6.25% of the O sites (2.6×10²¹ cm⁻³)", "note": "In HSE06, r²SCAN, TASK and LAK its effect on the Fermi level is uncertain.", "r²SCAN": 6.47}]}]}